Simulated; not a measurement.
{"formula": "Sr2ScReO6", "space_group": "P2_1/c", "property": "orbital make-up of the electronic states", "method": {"name": "r²SCAN, with Löwdin's projections of the states", "program": "our DFT code", "known_error": "In our tests on 61 crystals, our DFT code and VASP agreed within 0.05 eV on a centre and 1 point on a share nine times in ten, but another choice of orbitals often changes a share by 10 to 60% of itself, and typically moves a centre by 0.1 eV, or by 0.3 for an early metal's d and 0.7 for a metal's p."}, "notes": ["Our DFT code projects the states on free atoms' orbitals, made orthogonal by Löwdin's method, and our own script averages over energy, so counts and shares are approximate.", "A shell's centre is the mean energy of the middle 80% of its filled states, over all its element's atoms, and its marks are the means around their 10% and 90% points. Its count includes its share of the bonds, so a formally empty shell has one too.", "What a shell has below the lowest energy that is counted, as in the 2s bands of N, O and F, is left out, so its count can be short.", "Energies are from the valence-band top, and states are counted down to −12 eV. A shell may have gaps between its marks, so its centre is a mean and needn't be a level. Weight in a distant band can pull a mark far out, and the centre too.", "The shares of the highest filled and the lowest empty state are means over any states that are degenerate with them. Those within 0.3 eV can differ, since a flatter band nearby can outweigh that state.", "The rest of the states lies in shells that aren't named, such as most elements' outer s, or in no orbital, as between the atoms. Most metals' empty p shells aren't projected on, so their neighbours' counts and shares take in part of that weight.", "The empty d shell of Sr is projected on for the shares, and not for the counts.", "The d shells of Sr and Sc are wide enough to take in part of the neighbours' states, so their weight in the filled states can be too high.", "These states are calculated without spin–orbit coupling, which would split Re 5d.", "The remaining notes are on the crystal's structure and ground state.", "The magnetic orders were compared without spin–orbit coupling, which is strong on Re, and can change which is lowest.", "r²SCAN can choose the wrong magnetic order, or give one to a crystal that really has none."], "caution": "The crystal's structure or ground state is in some doubt; see the notes after the results.", "structure": {"cell": {"a": 5.703, "b": 5.668, "c": 9.771, "beta": 125.72}, "sites": [["Sr", "4e", 0.2457, 0.0107, 0.7501], ["Sc", "2a", 0, 0, 0], ["Re", "2d", 0.5, 0, 0.5], ["O", "4e", 0.2113, 0.2326, 0.4706], ["O", "4e", 0.3136, 0.0027, 0.2596], ["O", "4e", 0.2453, 0.7456, 0.4721]], "relaxed_in": "r²SCAN", "starting_structure": "a calculated one from the Open Quantum Materials Database"}, "values": {"filled_shells": {"Sc 3d": {"electrons_per_atom": 1.3, "centre_eV": -4.93, "lower_mark_eV": -7.0, "upper_mark_eV": -1.9}, "Re 5d": {"electrons_per_atom": 4.3, "centre_eV": -5.1, "lower_mark_eV": -7.1, "upper_mark_eV": -0.2}, "O 2p": {"electrons_per_atom": 5.1, "centre_eV": -4.54, "lower_mark_eV": -6.8, "upper_mark_eV": -2.9}}, "shares_within_0.3_eV_of_the_valence_band_top_percent": {"Re 5d": 57, "O 2p": 33, "Sc 3d": 4, "Sr 4d": 3, "the rest": 3}, "shares_within_0.3_eV_of_the_conduction_band_bottom_percent": {"Re 5d": 59, "O 2p": 32, "Sc 3d": 4, "Sr 4d": 3, "the rest": 3}, "shares_of_the_highest_filled_state_percent": {"Re 5d": 55, "O 2p": 38, "Sr 4d": 3, "Sc 3d": 1, "the rest": 2}, "shares_of_the_lowest_empty_state_percent": {"Re 5d": 60, "O 2p": 25, "Sc 3d": 9, "Sr 4d": 4, "the rest": 2}}, "ground_state": {"method": "r²SCAN", "program": "our DFT code", "energy_above_hull_meV_per_atom": 0, "magnetic_order": "antiferromagnetic"}, "notes_on_the_results": {"notes": ["The remaining notes are on the crystal's structure and ground state.", "In its magnetic order, a distortion shifts atoms by up to 0.01 Å, which is averaged out in the structure that is given.", "The ground state's band edges weren't searched for again with spin–orbit coupling, so its gap with that may be too wide.", "Without a U, the gap in r²SCAN of a compound with moments on an open d shell can be several times too narrow."]}, "run_times": {"this_property": ["Our DFT code, r²SCAN single point with density of states, 2 runs (80 atoms, 36 k-points, 6×6×6 k-mesh for the density of states, spin-polarised): 12 to 13 min each on 16 vCPUs (AMD EPYC).", "Of these, the runs added for the analysis of the shells (methods run: r²SCAN) used 3.4 vCPU-hours.", "Of these, the runs added for the analysis of the band edges (methods run: r²SCAN) used 3.3 vCPU-hours.", "A calculation may also rest on runs that weren't added for it."]}}